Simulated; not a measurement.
{"formula": "MnAgAu2", "space_group": "Fm-3m", "property": "optical response and colour of a metal", "method": {"name": "r²SCAN", "program": "dft", "known_error": "In our tests on 21 metals, its reflectance near 633 nm missed the measured one by 4 percentage points in the median, but by 19 to 28 in copper, TiN and AuAl₂, and in an earlier test by 38 in VN."}, "notes": ["The spectrum is that of independent particles, without local fields or spin–orbit coupling. The free electrons' damping isn't calculated, but taken as 0.1 eV. The transitions between bands are smeared by 0.1 eV, and their lifetimes, which would smooth peaks and dips, are left out.", "A reflectance is a flat surface's at normal incidence, and the colour is that of its mirror reflection in daylight. They and ε are means over polarisations. The film is free-standing and has that mean ε, and the sunlight is AM1.5G. The sphere is far smaller than the wavelength, and a value for a range is a mean over photon energy.", "The lowest plasmon is taken as the first energy at which ε₁ rises through zero with an ε₂ under 2, or under 5 if that zero is sharp.", "The remaining notes are on the crystal's structure and ground state.", "r²SCAN can give a metal moments that are too large, or that the real one lacks, and can choose the wrong order."], "caution": "The crystal's structure or ground state is in some doubt; see the notes after the results.", "structure": {"cell": {"a": 6.487}, "sites": [["Mn", "4a", 0, 0, 0], ["Ag", "4b", 0.5, 0.5, 0.5], ["Au", "8c", 0.25, 0.25, 0.25]], "relaxed_in": "r²SCAN", "starting_structure": "a calculated one from the Alexandria database"}, "values": {"unscreened_plasma_energy_of_free_electrons_eV": 6.15, "polarisation_of_plasmon_and_onset": "in the direction in which the crystal conducts best", "lowest_plasmon_eV": null, "interband_onset_eV": null, "reflectance_percent": {"450 nm": 55, "550 nm": 65, "633 nm": 72, "650 nm": 73}, "permittivity_at_633_nm": {"ε1": -12, "ε2": 15}, "interband_ε2": {"0.5 eV": 95, "0.75 eV": 87, "1 eV": 45, "1.25 eV": 19, "1.5 eV": 14, "2 eV": 14, "3 eV": 8.2, "5 eV": 4.4}, "plasmonic_quality_−ε1/ε2_at_633_nm": 0.77, "colour_CIELAB": {"L*": 85, "a*": 1, "b*": 9, "C*": 9}, "sunlight_absorbed_by_an_opaque_piece_percent": 27, "daylight_through_a_10_nm_film_percent": 31, "width_of_hyperbolic_range_eV": null, "absorption_of_a_small_sphere_in_water_um2_per_um3": {"400 to 700 nm": 24, "700 to 1350 nm": 3.0}, "mean_interband_ε2_from_800_to_2500_nm": 49}, "ground_state": {"method": "r²SCAN", "program": "dft", "energy_above_hull_meV_per_atom": 58, "magnetic_order": "antiferromagnetic"}, "notes_on_the_results": {"notes": ["The free electrons' plasma energy is 6.15 eV (6.6 at 35° from b, 6.6 at 45° from c and 5.2 at 55° from a). The plasmon is given for light polarised in the direction in which the crystal conducts best. That polarisation's ε₁ first rises through zero at 6.20 eV, but with an ε₂ of 3.6 that is too damped to count as a plasmon. With such a loss a zero counts only if its width is under a fifth of its energy, and this one's width is more than that energy. That polarisation has no plasmon up to 24 eV.", "Up to 8 eV, the mean ε₂ of the transitions between bands has a local peak of 95 at 0.6 eV. For light polarised in the direction in which the crystal conducts best, the ε₂ of the transitions between bands is already over 1 at 0.3 eV, the lowest energy that is looked at, so no onset is given.", "At 633 nm, depending on the polarisation, the reflectance runs from 68 to 74%, a contrast of 6 points.", "The absorption of a small sphere of it in water has no strong, clear peak between 0.5 and 5 eV, but rises to 105 μm² per μm³ by 5 eV. The sphere's plasmon needs ε₁ near −3.5 and a small ε₂.", "From 6.21 eV to 6.48 eV, ε₁ is negative for one polarisation and positive for another, and that is the widest of several such stretches. But to count as hyperbolic it has to be larger in size than ε₂ in both, and no such range is 0.05 eV wide. Within that stretch it comes nearest at 6.40 eV, where ε is −0.31 + 3.7i at 55° from c and 0.06 + 3.7i at 35° from c.", "r²SCAN puts the filled d bands of Ag and Au too high, so any transitions from them begin too low, in a true metal by some tenths of an eV. These are the figures of the magnetic order that is given, and can change much with that order. The plasma energy and colour can be far off if the moments are false. Its magnetic order, with its orbitals, has less symmetry than the structure, and so adds to any difference between polarisations. Domains, or warmth, would average that part out.", "The order of its spins splits polarisations that the structure makes alike, so its contrast between polarisations and any hyperbolic range may owe something to that order, and aren't given as values.", "The remaining notes are on the crystal's structure and ground state.", "A non-collinear magnetic order, of which none was calculated, is likely to be lower.", "In its magnetic order, a distortion strains the crystal by up to 0.2%, which is averaged out in the structure that is given."]}, "run_times": {"this_property": ["r²SCAN single point with independent-particle optics (8 atoms, 1,728 k-points, 125 bands, k·p interpolation between the k-points, spin-polarised): 98 s on 16 vCPUs (Intel Xeon)."]}}